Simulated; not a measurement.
{"reaction": "HfBr(OMe)3 → HfBr(OMe)2 + OMe", "what": "Loss of OMe from bromotrimethoxohafnium as a radical, in the gas", "ligands": {"OMe": "methoxo"}, "about": "Each species is calculated as one uncharged molecule in vacuum, in its lowest form found, whatever its form in a real solid, liquid or vapour. Molecules are chosen to fill series, and some have never been made.", "series": ["Loss of OMe from MBr(OMe)3 as a radical, in the gas", "Loss of X from HfBrX3 as a radical, in the gas", "Loss of OMe from Hf(OMe)3Z as a radical, in the gas"], "method": {"program": "The DFT code, in Gaussian basis sets, with all electrons and scalar relativity (X2C).", "structures": "Shapes, conformers and spins were searched with the learned potential OrbMol-v2. The lowest few of each spin were then relaxed in PBE0-D3(BJ), which also gave the harmonic vibrations. That used x2c-TZVPPall on C and H, and the energies' basis on other atoms.", "energies": "Single points on those structures, each with a search for lower electronic states, in x2c-TZVPPall (quadruple zeta from K on) with added diffuse functions, and with no counterpoise correction. Open shells are unrestricted, and so is a singlet where that lowers it. Each species has the spin that is lowest in ωB97M-V, which is the main method. ωB97M(2) is a double hybrid. Its second-order term can fail badly for a partly filled d shell, above all in the first row.", "CCSD(T)": "On restricted Hartree–Fock orbitals, in x2c-TZVPPall, plus MP2's change on going to x2c-QZVPPall with added diffuse functions. Hf to Hg instead have cc-pwCVTZ-PP and cc-pwCVQZ-PP, with core potentials. The valence is correlated, with any shells just under it, and the rest is frozen. It isn't extrapolated to a complete basis.", "thermal_terms": "An ideal gas at 1 bar, of rigid rotors with PBE0-D3(BJ)'s unscaled harmonic vibrations. The entropy of modes under about 100 cm⁻¹ is damped by Grimme's formula. Only one conformer counts, so entropies and free energies of floppy molecules are rough. All the methods share these terms, and the spin–orbit shift.", "charges_and_bond_orders": "Intrinsic charges and spin populations come from the DFT code's own form of intrinsic atomic orbitals, and bond orders are Wiberg–Mayer indices in similar orbitals.", "spin_orbit_coupling": "Its shift is that of self-consistent two-component PBE0, in a triple-zeta basis with spin–orbit core potentials on heavy atoms. A light degenerate radical has its first-order lowering instead, and a free F, Cl or Br atom has its hydride's shift plus that lowering (an atom's from the DFT code's built-in PBE atom)."}, "check_against_measurements": "This reaction counts as unchecked, as the check had too few cases like it. On 30 measured transition metals' bond enthalpies (nearly all to F, Cl or methyl, and none of them to Zr or Hf), ωB97M-V is off by a mean of 18 kJ/mol (4.8%), and passes the marks that were set beforehand.", "check_of_the_search": "Of 139 random reactions that were searched again, with 2.5 times the effort and other random starts, 0 of 263 species and 2 of 32 saddles came out over 4 kJ/mol lower. The largest fall in a barrier was 41 kJ/mol (13%). The reaction enthalpies moved by a mean of 0.1 kJ/mol (0.04%). That leaves out 1 whose repeat hadn't ended.", "products_less_reactants": {"enthalpy_at_298_K_kJ_per_mol": {"ωB97M-V": 491.3, "PBE0-D3(BJ)": 472.9, "r²SCAN-D4": 470.4, "ωB97M(2)": 496.2, "CCSD(T)": 506.8}, "agreement": "The 5 values agree on its sign. They span 36 kJ/mol, or 7% of ωB97M-V's.", "its_parts_kJ_per_mol": {"ωB97M-V electronic energy": 505.5, "spin–orbit shift": -1.1, "PBE0-D3(BJ) zero-point energy": -13.9, "heating to 298 K": 0.8}, "PBE0-D3(BJ)_entropy_at_298_K_J_per_mol_K": 175, "ωB97M-V_Gibbs_energy_at_1_bar_kJ_per_mol": {"298 K": 439, "500 K": 400, "700 K": 362}, "D3(BJ)_dispersion's_part_of_PBE0's_value_kJ_per_mol": 7.8}, "the_broken_bond_in_PBE0-D3(BJ)": {"ligand": "OMe", "distances_Å": {"Hf–O": 1.896}, "bond_order": 1.03, "relaxed_force_constant_N_per_m": 435, "ligand's_intrinsic_charge_e": -0.35, "ligand's_Bader_charge_e": -0.64, "electronic_energy_to_part_the_unrelaxed_fragments_kJ_per_mol": 517, "their_relaxation_afterwards_kJ_per_mol": {"the rest": -26, "the ligand": -4}}, "ceilings_on_the_rate": {"method": "A rough ceiling, as no path was searched: the equilibrium constant, times the rate at which the two products would rejoin if every collision of hard spheres 5 Å across did so, and at most kT/h. A barrier to rejoining, a change of spin or the need to line up makes the real rate lower, perhaps by powers of ten. It's the forward rate alone, in the high-pressure limit, so a small molecule at a reactor's pressure can be far slower, and a surface far faster. The rates aren't checked against measurements, and an error of 10 kJ/mol changes one 8-fold at 300 °C. The methods share their entropies, whose error can be tenfold too, and isn't in the spread.", "200 °C": {"log10_of_the_rate_per_s": {"ωB97M-V": -34.9, "PBE0-D3(BJ)": -32.9, "r²SCAN-D4": -32.6, "ωB97M(2)": -35.5, "CCSD(T)": -36.6}, "spread_across_methods_in_powers_of_ten": 4.0, "in_ωB97M-V": {"set_by": "the products' parting", "ΔH_kJ_per_mol": 490, "log10_of_the_prefactor_of_exp(−ΔH/RT)_per_s": 19.2}}, "300 °C": {"log10_of_the_rate_per_s": {"ωB97M-V": -25.4, "PBE0-D3(BJ)": -23.7, "r²SCAN-D4": -23.5, "ωB97M(2)": -25.8, "CCSD(T)": -26.8}, "spread_across_methods_in_powers_of_ten": 3.3, "in_ωB97M-V": {"set_by": "the products' parting", "ΔH_kJ_per_mol": 489, "log10_of_the_prefactor_of_exp(−ΔH/RT)_per_s": 19.2}}, "400 °C": {"log10_of_the_rate_per_s": {"ωB97M-V": -18.7, "PBE0-D3(BJ)": -17.3, "r²SCAN-D4": -17.1, "ωB97M(2)": -19.1, "CCSD(T)": -19.9}, "spread_across_methods_in_powers_of_ten": 2.8, "in_ωB97M-V": {"set_by": "the products' parting", "ΔH_kJ_per_mol": 488, "log10_of_the_prefactor_of_exp(−ΔH/RT)_per_s": 19.2}}}, "species": [{"species": "HfBr(OMe)3", "name": "bromotrimethoxohafnium", "formula": "C3H9BrHfO3", "spin": "singlet", "starts_relaxed": {"by the learned potential": 32, "by DFT, until clearly higher": 1}, "in_PBE0-D3(BJ)": {"bonds_to_the_centre": [{"ligand": "Br", "count": 1, "distances_Å": {"Hf–Br": 2.526}, "bond_order": 0.9, "relaxed_force_constant_N_per_m": 178, "ligand's_intrinsic_charge_e": -0.43}, {"ligand": "OMe", "count": 3, "distances_Å": {"Hf–O": 1.896}, "bond_order": 1.03, "relaxed_force_constant_N_per_m": 435, "ligand's_intrinsic_charge_e": -0.35}], "angles_degrees": {"Br–Hf–O": [109], "O–Hf–O": [110]}, "centre's_charge_e": {"intrinsic": 1.47, "Bader": 2.6}, "dipole_moment_D": 3.7, "highest_filled_level_eV": -7.79, "orbital_gap_eV": 7.35, "zero_point_energy_kJ_per_mol": 328.6, "entropy_at_298_K_J_per_mol_K": 506, "strongest_harmonic_infrared_bands_[cm⁻¹,km/mol]": [[503, 165], [1223, 1306], [1270, 212], [3016, 318], [3087, 181]], "atoms_Å": "Hf 0.000 0.000 0.000; Br -2.149 1.323 -0.112; C 2.533 1.784 -1.082; O 1.429 1.072 -0.635; H 2.227 2.775 -1.431; H 3.020 1.262 -1.911; H 3.263 1.913 -0.277; C -0.185 -2.711 -1.841; O -0.164 -1.551 -1.079; H -0.115 -3.595 -1.201; H -1.117 -2.771 -2.412; H 0.652 -2.725 -2.546; C 0.656 -0.916 3.083; O 0.329 -0.502 1.799; H -0.043 -0.488 3.807; H 1.667 -0.593 3.348; H 0.608 -2.006 3.160"}}, {"species": "HfBr(OMe)2", "name": "bromodimethoxohafnium", "formula": "C2H6BrHfO2", "spin": "doublet", "⟨S²⟩_in_ωB97M-V": 0.751, "starts_relaxed": {"by the learned potential": 32, "by DFT, until clearly higher": 1}, "in_PBE0-D3(BJ)": {"bonds_to_the_centre": [{"ligand": "Br", "count": 1, "distances_Å": {"Hf–Br": 2.512}, "bond_order": 0.93, "relaxed_force_constant_N_per_m": 179, "ligand's_intrinsic_charge_e": -0.43}, {"ligand": "OMe", "count": 2, "distances_Å": {"Hf–O": 1.887}, "bond_order": 1.08, "relaxed_force_constant_N_per_m": 444, "ligand's_intrinsic_charge_e": -0.32}], "angles_degrees": {"Br–Hf–O": [121], "O–Hf–O": [118]}, "centre's_charge_e": {"intrinsic": 1.08, "Bader": 2.0}, "centre's_intrinsic_spin_population": 1.04, "dipole_moment_D": 3.57, "highest_filled_level_eV": -4.98, "orbital_gap_eV": 3.31, "zero_point_energy_kJ_per_mol": 219.2, "entropy_at_298_K_J_per_mol_K": 448, "strongest_harmonic_infrared_bands_[cm⁻¹,km/mol]": [[506, 86], [1217, 648], [1250, 294], [3025, 187], [3098, 100]], "atoms_Å": "Hf 0.000 0.000 0.000; Br -1.159 -2.061 0.847; C 0.803 0.446 -3.143; O 0.431 0.199 -1.826; H 1.642 -0.196 -3.424; H -0.032 0.240 -3.817; H 1.104 1.490 -3.270; C 0.900 2.469 1.954; O 0.493 1.395 1.169; H 0.253 2.564 2.830; H 0.853 3.401 1.383; H 1.927 2.320 2.294"}}, {"species": "OMe", "name": "methoxyl radical", "formula": "CH3O", "smiles": "C[O]", "spin": "doublet", "⟨S²⟩_in_ωB97M-V": 0.754}], "run_times": ["search over shapes, conformers and spins, with the learned potential OrbMol-v2, 3 runs (5 to 17 atoms): 16 to 53 s each on 4 vCPUs (AMD EPYC).", "PBE0-D3(BJ) relaxations and vibrations, in the DFT code, 2 runs (12 to 17 atoms): 342 to 518 s each on 8 vCPUs (AMD EPYC).", "single points in four functionals, with PBE0's charges and bond orders, in the DFT code, 2 runs (12 to 17 atoms): 166 s each on 8 vCPUs (AMD EPYC).", "PBE0-D3(BJ) relaxations and vibrations, in the DFT code (5 atoms): 26 s on 4 vCPUs (AMD EPYC).", "single points in four functionals, with PBE0's charges and bond orders, in the DFT code (5 atoms): 17 s on 4 vCPUs (AMD EPYC).", "PBE0 single points without and with spin–orbit coupling, in the DFT code (17 atoms): 18 s on 8 vCPUs (AMD EPYC).", "CCSD(T) in a triple-zeta basis, and MP2 in a quadruple-zeta one, in the DFT code, 2 runs (12 to 17 atoms): 453 to 661 s each on 32 vCPUs (AMD EPYC).", "PBE0 single points without and with spin–orbit coupling, in the DFT code, 2 runs (5 to 12 atoms): 7 to 108 s each on 4 vCPUs (AMD EPYC).", "CCSD(T) in a triple-zeta basis, and MP2 in a quadruple-zeta one, in the DFT code, in which at least one calculation stopped for want of memory (12 atoms): 129 s on 16 vCPUs (AMD EPYC).", "CCSD(T) in a triple-zeta basis, and MP2 in a quadruple-zeta one, in the DFT code (5 atoms): 16 s on 4 vCPUs (AMD EPYC).", "PBE0-D3(BJ) single points of the two unrelaxed fragments, in the DFT code (12 atoms): 24 s on 8 vCPUs (AMD EPYC)."]}